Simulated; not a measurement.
{"formula": "BaCu6Te6Se", "space_group": "P2", "property": "Bader charges", "method": {"name": "r²SCAN, with Bader's analysis of the density", "program": "our DFT code", "known_error": "In our tests on over 100 crystals, our DFT code's and VASP's mean charges of an element differed by 0.01 e in the median, and by about 0.3 e at most, in perchlorates, where our DFT code's match a calculation with all the electrons."}, "notes": ["Sites are numbered by element in the order of the structure's list, and are given only where an element's atoms differ by 0.05 e or more.", "A Bader charge is not an oxidation state: in a salt it's usually smaller, and in an alloy it also counts how the atoms share the space.", "Our own script averages the atoms' charges, and gives any maximum of the density on a bond between two like atoms of a non-metal or metalloid to those atoms.", "Electrons between the atoms, as in an electride, count as an atom's unless the density has a maximum there.", "The values leave out spin–orbit coupling.", "The remaining notes are on the crystal's structure and ground state.", "r²SCAN puts Cu's and Ag's filled d levels too high, so such a compound's gap is typically 0.6 to 1.1 eV too narrow, and can close."], "values": {"mean_charges_e": {"Ba": 1.42, "Cu": 0.23, "Te": -0.35, "Se": -0.69}, "charges_of_unlike_sites_e": {"Te1": -0.35, "Te2": -0.4, "Te3": -0.34, "Te4": -0.34}, "mean_basin_volumes_Å3": {"Ba": 27.4, "Cu": 14.8, "Te": 33.5, "Se": 23.4}}, "structure": {"cell": {"a": 6.948, "b": 6.969, "c": 7.043, "beta": 91.28}, "sites": [["Ba", "1a", 0, 0, 0], ["Cu", "2e", 0.2899, 0.309, 0.6973], ["Cu", "2e", 0.2947, 0.6999, 0.7098], ["Cu", "2e", 0.3144, 0.3052, 0.3118], ["Te", "1c", 0.5, 0.206, 0], ["Te", "1c", 0.5, 0.8009, 0], ["Te", "2e", 0.0104, 0.4987, 0.202], ["Te", "2e", 0.2043, 1.001, 0.5064], ["Se", "1d", 0.5, 0.523, 0.5]], "relaxed_in": "r²SCAN", "starting_structure": "a calculated one from the Materials Project"}, "ground_state": {"method": "r²SCAN", "program": "our DFT code", "energy_above_hull_meV_per_atom": 39, "magnetic_order": "none"}, "run_times": {"this_property": ["Our DFT code, r²SCAN single point with Bader charges (14 atoms, 250 k-points): 75 s on 16 vCPUs (AMD EPYC)."]}}